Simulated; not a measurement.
{"formula": "NaGe2O2(AsO4)", "space_group": "C2/c", "property": "effective masses", "method": {"name": "r²SCAN without spin–orbit coupling or phonons, as the bare bands' conductivity masses, averaged over each edge's carriers at 300 K", "program": "The DFT code and BoltzTraP2 26.3.1", "known_error": "We have no test on bands as narrow as its holes', whose masses depend strongly on the functional, and whose real carriers often hop as small polarons, while in our tests the electrons' masses of 12 semiconductors were 8% off HSE06's."}, "notes": ["A carrier's mass is the harmonic mean over directions.", "The distance to the next band is the least at one k-point, among the states within 0.1 eV of the edge.", "Coordinates of k are in the reciprocal axes of the conventional cell.", "The remaining notes are on the crystal's structure and ground state.", "The gap in r²SCAN is typically 20 to 30% too narrow, by our tests."], "values": {"electron_mass_mₑ": 1.1, "electron_masses_by_direction_mₑ": {"at 4° from c": 0.61, "along b": 1.1, "at 4° from the normal to the bc plane": 16}, "electron_density_of_states_mass_mₑ": 1.8, "effective_density_of_conduction_states_at_300_K_per_cm3": 6e+19, "conduction_bottom_at": "zone-boundary point k = (1, 0, 0)", "distance_to_the_next_conduction_band_eV": 0.41, "hole_mass_mₑ": 4.0, "hole_masses_by_direction_mₑ": {"at 28° from the normal to the ab plane": 2.0, "along b": 5.4, "at 4° from [10−1]": 14}, "hole_density_of_states_mass_mₑ": 6.5, "effective_density_of_valence_states_at_300_K_per_cm3": 4.1e+20, "valence_top_at": "near k = (0.65, 0, 0.15)", "distance_to_the_next_valence_band_eV": 0.04}, "structure": {"cell": {"a": 10.461, "b": 9.106, "c": 5.613, "beta": 107.13}, "sites": [["Na", "4e", 0, 0.0972, 0.25], ["Ge", "8f", 0.2222, 0.4013, 0.2178], ["As", "4e", 0, 0.7354, 0.25], ["O", "8f", 0.1016, 0.1242, 0.6625], ["O", "8f", 0.1315, 0.2453, 0.1045], ["O", "8f", 0.1826, 0.4594, 0.4886]], "relaxed_in": "r²SCAN", "starting_structure": "a calculated one from the Alexandria database"}, "ground_state": {"method": "r²SCAN", "program": "dft", "energy_above_hull_meV_per_atom": 51, "magnetic_order": "none"}, "notes_on_the_results": {"notes": ["The valence band comes within 0.02 eV of its top at the zone-boundary point k = (1, 0, 0) too."]}, "run_times": {"this_property": ["r²SCAN single point with band energies, 5 runs (20 atoms, 36 k-points): from 10 s (bands at 66 k-points) to 40 s (bands at 320 k-points) on 16 vCPUs (Intel Xeon), summing to 2.1 min.", "r²SCAN single point with band energies (20 atoms, 36 k-points, bands at 1 k-point): 13 s on 4 vCPUs (Intel Xeon).", "BoltzTraP2, band interpolation and Boltzmann transport (20 atoms, 4 bands, 567 irreducible k-points): 5 s on 4 vCPUs (AMD EPYC).", "Together these used 34 vCPU-minutes."]}}